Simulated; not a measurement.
{"formula": "CoS", "space_group": "C2/m", "property": "magnetic ground state among collinear orders", "method": {"name": "r²SCAN+rVV10", "program": "dft", "known_error": "On metals of V to Ni other than oxides and halides in our tests, it told rightly whether a magnet has a net moment or is an antiferromagnet in 82 of 96, made strong magnets' net moments 14% too large on average, and gave moments to 13 of 22 that have no magnetic order. Its competing phases and elements may have used any of our builds. Put on one zero, their energies agreed within 0.13 meV per atom in nine of ten, but about one magnetic run in fifty ended in another state."}, "notes": ["The moments are spins alone, and a site's is that within a sphere whose radius is about 0.4 of its atom's shortest bond.", "Plain r²SCAN's moments in the antiferromagnetic metals that we tested were about right where the measured ones are large, but 1 to 2 μB too high where those are about 2 μB or less. Plain r²SCAN also gives moments, small or large, to many metals that have no magnetic order.", "Without a U, r²SCAN+rVV10 can turn an insulating sulfide or selenide with moments into a metal, as r²SCAN did GaV₄S₈ in our tests, though most such metals had no gap in HSE06 either."], "caution": "Some of these results are doubtful; see the notes after them.", "values": {"magnetic_order": "antiferromagnetic", "kind_of_order_is_decided_in_this_method": true, "net_moment_μB_per_formula_unit": 0.0, "site_moments_μB": {"Co": [1.45, -1.45]}, "list_of_orders": [{"order": "the ground state's order (spins opposed in none of the Co–Co pairs at 2.56 Å, all at 2.58 Å, none at 4.36 Å and all at 4.39 Å)", "energy_meV_per_magnetic_atom": -134}, {"order": "spins opposed in none of the Co–Co pairs at 2.56 Å, all at 2.58 Å, none at 4.36 Å and none at 4.39 Å", "energy_meV_per_magnetic_atom": -133}, {"order": "spins opposed in all of the Co–Co pairs at 2.56 Å, half at 2.58 Å, none at 4.36 Å and none at 4.39 Å", "energy_meV_per_magnetic_atom": -112}, {"order": "spins opposed in none of the Co–Co pairs at 2.56 Å, half at 2.58 Å, all at 4.36 Å and none at 4.39 Å", "energy_meV_per_magnetic_atom": -90}, {"order": "parallel spins (0.7 μB on Co)", "energy_meV_per_magnetic_atom": 0}]}, "structure": {"cell": {"a": 6.372, "b": 3.527, "c": 6.287, "beta": 110.2}, "sites": [["Co", "4i", 0.1185, 0, 0.3716], ["S", "4i", 0.246, 0, 0.7457]], "relaxed_in": "r²SCAN+rVV10", "starting_structure": "a calculated one from the Alexandria database"}, "ground_state": {"method": "r²SCAN+rVV10", "program": "dft", "energy_above_hull_meV_per_atom": 145}, "notes_on_the_results": {"notes": ["By their coarse meshes of k-points, the list's energies can be several meV off.", "The crystal's relaxation began in space group R-3m with 4 atoms in the primitive cell, and didn't keep that symmetry.", "The crystal lies 145 meV per atom above another structure of this formula, one from our own calculations in space group F-43m.", "Spins are parallel out to 2.56 Å, and opposed in all of the Co–Co pairs at 2.58 Å and in none at 3.53 Å.", "This is the lowest state found from 38 collinear starts. The list's distances and energies, per Co, are from rougher runs with fewer k-points, on one structure close to the final one. With the two compared states relaxed and with the full k-points, this state lies 58 meV per Co below the state without moments. In the list, the lowest state with parallel spins has a net 0.8 μB per formula unit, and the compared run has 0.0. The list leaves out further states, from −89 up.", "A start with parallel spins that is relaxed from this order's structure ends 52 meV per Co above it. So the larger difference holds a change of structure, and isn't only a coupling of the spins."]}}